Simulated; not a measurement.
{"formula": "Sc2W3O12", "space_group": "Pbcn", "property": "point defect", "of": {"defect": "F on O's site", "site": ["O", "8d", 0.1692, 0.3634, 0.2044]}, "method": {"name": "HSE06 supercell at one k-point, with the atoms held where r²SCAN left them after a search in PBEsol, and corrected for its size", "program": "VASP 6.6.1, with our DFT code for the band gap and the permittivities, and pydefect 0.10.1 for the correction", "known_error": "Twenty donors' levels were 0.13 eV from measured ones on average, but the eight deeper than 0.1 eV were 0.3 off and the worst 1.2."}, "notes": ["VASP then ran HSE06 on three of the defect's structures and on the perfect cell, with the atoms held. Those are the states that were stable in r²SCAN or might become so, and the hybrid hasn't tested any other charge. The valence-band top is the perfect cell's highest level, moved by r²SCAN's step from its k-point to the true top, and the gap of 5.7 eV is HSE06's by our DFT code. These values leave out spin–orbit coupling, which hardly changes the ground state's gap.", "Only the nearest neighbours are listed, so longer bonds may be left out.", "The remaining notes are on the crystal's structure and ground state.", "In a wide-gap oxide of Ti, V, Nb, Ta, Mo or W, the gap in r²SCAN is typically 0 to 15% below the measured edge of absorption, by our tests."], "caution": "Some of these results are doubtful; see the notes after them.", "structure": {"cell": {"a": 13.365, "b": 9.621, "c": 9.718}, "sites": [["Sc", "8d", 0.119, 0.2493, 0.0342], ["W", "4c", 0, 0.9755, 0.25], ["W", "8d", 0.1444, 0.3959, 0.3809], ["O", "8d", 0.0275, 0.3216, 0.4247], ["O", "8d", 0.0604, 0.1301, 0.8742], ["O", "8d", 0.0904, 0.0828, 0.1689], ["O", "8d", 0.1397, 0.4219, 0.9081], ["O", "8d", 0.1692, 0.3634, 0.2044], ["O", "8d", 0.2392, 0.3212, 0.4853]], "relaxed_in": "r²SCAN", "starting_structure": "a measured one from the Crystallography Open Database"}, "values": {"host_band_gap_eV": 5.75, "stable_charges": [1, 0, -1], "transition_levels": [{"charges": "+1/0", "above_valence_band_eV": 4.22, "below_conduction_band_eV": 1.53}, {"charges": "0/-1", "above_valence_band_eV": 5.5, "below_conduction_band_eV": 0.25}]}, "ground_state": {"method": "r²SCAN", "program": "our DFT code", "energy_above_hull_meV_per_atom": 0, "magnetic_order": "none"}, "notes_on_the_results": {"notes": ["Charges from +1 to −1 were calculated, in a supercell of 68 atoms whose images lie 9.6 Å apart. There, at one mean-value k-point, away from Γ, VASP relaxed 13 defect structures with PBEsol, and then, with r²SCAN, the best at each charge that the defect held. A relaxation stops, often at its first step in the second functional, once it is predicted to gain under 4 meV more in the first or 8 meV in the second, and that gain is counted. One that runs out of steps may have up to 50 meV left. The size correction (after Kumagai and Oba) uses a static permittivity of 7.2 to 7.7 by axis. Of three sites it is on the one that is lowest at a charge of +1, by 0.01 and 0.10 eV in PBEsol. Its other charges were started only there, and on another site its levels may differ. Of the six sites that O has, only three were calculated.", "As the Fermi level rises through the gap, the defect's charge goes from +1 to 0, then −1. (+1/0) lies 4.22 eV above the valence-band top and 1.53 eV below the conduction-band bottom. (0/−1) lies 5.50 eV above the valence-band top and 0.25 eV below the conduction-band bottom.", "Counting from the valence-band top, the study from r²SCAN's energies, in the same gap, has (+1/0) at 4.24 eV; (0/−1) at 5.31 eV.", "At a charge of +1, it has 1 W at 1.89 Å and 1 Sc at 2.29 Å, where O had 1 W at 1.77 Å and 1 Sc at 2.10 Å. At a charge of 0, with one unpaired electron and 86% of the atoms' spin on one W, it has 1 W at 2.00 Å and 1 Sc at 2.16 Å, where O had 1 W at 1.77 Å and 1 Sc at 2.10 Å, and lies 0.5 Å off the site. At a charge of −1, it has 1 W at 2.06 Å and 1 Sc at 2.20 Å, where O had 1 W at 1.77 Å and 1 Sc at 2.10 Å, and lies 0.8 Å off the site.", "In the study in r²SCAN, the last electron at a charge of −1 is bound hardly more deeply, if at all, than one that traps itself in the perfect crystal, which gains 0.54 eV with its self-interaction avoided. So it may belong or pass to the host, and that charge may not be stable. In such a compound of W, HSE06's gap may be too wide as well as too narrow, and the levels' depths err with it."]}, "run_times": {"this_property": ["Our DFT code, r²SCAN single point (68 atoms, 8 k-points): 11 s on 16 vCPUs (AMD EPYC).", "Our DFT code, HSE06 single point with band energies (68 atoms, 4 k-points, bands at 3 k-points): 7.9 min on 32 vCPUs (Intel Xeon).", "Our DFT code, r²SCAN single point with band energies (68 atoms, 3×3×3 k-mesh, bands at 4 k-points): 22 s on 16 vCPUs (AMD EPYC).", "Our DFT code, r²SCAN DFPT Γ-point phonons, permittivity and Born charges with their ground state (68 atoms, 8 k-points, further k-points of its own for the field's response): 5.4 min on 16 vCPUs (AMD EPYC).", "pydefect, finite-size charge corrections, 14 runs: 2 to 4 s each on 4 vCPUs, summing to 33 s.", "Its runs, timed or not, include those on the perfect crystal, and the semilocal search for the defect's structures."]}}